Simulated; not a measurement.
{"material": "amorphous Si₅₀K₂₉P₂₁ oxide", "nominal_atomic_percent": {"K": 10.86, "O": 62.55, "P": 7.87, "Si": 18.73}, "how_its_cells_were_made": "The learned potential PET-MAD-S 1.6 cooled 6 melts of about 98 atoms (starting temperature 3200 to 4100 K) at 70 to 91 K/ps, with its pressure corrected to DFT's, to 45% of their starting temperature, and then to 300 K in a few ps. VASP, in r²SCAN+rVV10 without spin, then relaxed each glass's atoms and volume at 0 K. Springs kept the hot anions from pairing. So fast a quench leaves more disorder than a real glass has, and the composition may really crystallise or unmix.", "cell": "Number 3 of 6. One cell's values scatter about the glass's.", "atoms_in_the_cell": {"K": 10, "O": 61, "P": 8, "Si": 18}, "structure": {"method": "A learned potential's quench, last relaxed in r²SCAN+rVV10 by our DFT code.", "cubic_cell_side_angstrom": 11.377, "positions_angstrom": {"K": [[6.17, 2.6, 9.58], [9.35, 0.01, 5.79], [8.6, 9.73, 1.26], [3.01, 4.56, 10.63], [3.63, 11.36, 5.05], [9.68, 3.38, 7.84], [2.92, 1.47, 8.09], [5.53, 2.39, 2.2], [6.4, 9.18, 4.55], [0.91, 9.88, 8.68]], "O": [[3.42, 11.36, 1.18], [5.56, 5.0, 6.51], [11.24, 10.61, 1.59], [0.51, 10.1, 5.96], [7.75, 1.84, 6.62], [9.19, 9.36, 3.88], [10.33, 4.58, 4.93], [10.38, 1.73, 1.17], [1.85, 3.63, 2.03], [1.0, 3.03, 4.44], [1.22, 5.95, 0.93], [1.05, 5.56, 3.64], [2.21, 8.29, 5.45], [4.65, 8.38, 6.62], [3.29, 5.87, 2.35], [7.91, 1.12, 1.07], [8.72, 3.49, 0.7], [5.4, 4.55, 0.58], [4.04, 9.71, 2.93], [6.29, 0.22, 5.33], [8.29, 8.88, 8.74], [5.71, 6.73, 2.21], [2.83, 10.98, 10.13], [9.71, 6.69, 8.38], [4.31, 7.08, 4.45], [6.5, 9.54, 10.51], [3.3, 10.4, 7.48], [8.38, 4.51, 3.11], [2.73, 4.15, 8.11], [1.03, 1.19, 2.73], [11.24, 4.97, 9.37], [11.2, 7.83, 4.98], [0.77, 7.29, 8.63], [5.16, 4.71, 3.85], [3.41, 4.01, 5.67], [4.36, 8.57, 9.26], [3.6, 1.92, 10.95], [10.19, 0.69, 8.35], [3.13, 6.26, 6.77], [4.39, 9.11, 0.52], [5.85, 2.66, 5.11], [7.9, 0.04, 9.26], [10.7, 7.06, 10.68], [1.16, 4.88, 6.25], [7.71, 5.91, 0.85], [1.32, 1.0, 0.15], [8.93, 6.75, 4.28], [7.29, 6.84, 7.3], [9.97, 10.82, 10.59], [3.41, 2.07, 3.59], [11.15, 8.01, 1.68], [1.09, 9.44, 3.61], [7.97, 4.8, 5.79], [9.18, 1.85, 10.34], [2.1, 9.23, 1.29], [7.41, 4.43, 8.43], [6.01, 10.08, 7.98], [5.67, 7.05, 10.98], [5.29, 1.58, 7.27], [9.12, 8.42, 6.36], [10.16, 5.57, 1.51]], "P": [[3.53, 9.83, 1.56], [9.43, 0.39, 9.58], [11.07, 6.44, 9.2], [2.63, 4.79, 6.79], [6.35, 1.48, 6.19], [8.98, 1.98, 0.53], [2.84, 0.65, 11.16], [0.87, 8.97, 5.09]], "Si": [[8.71, 4.9, 1.56], [6.06, 5.95, 0.76], [1.96, 2.46, 3.22], [9.56, 8.16, 4.8], [8.61, 7.67, 7.71], [7.07, 5.21, 7.13], [5.05, 4.02, 5.33], [0.53, 4.52, 4.78], [7.17, 9.97, 9.08], [1.84, 5.23, 2.25], [5.21, 8.53, 10.61], [8.87, 5.16, 4.54], [4.63, 6.09, 3.21], [0.65, 9.3, 2.06], [3.58, 7.5, 5.82], [0.3, 0.78, 1.39], [11.13, 6.64, 0.79], [4.48, 9.47, 7.86]]}}, "density": {"method": "The volume that VASP's r²SCAN+rVV10 gave after the learned potential's quench.", "known_error": "It was 4% from the measured density (root mean square) in 45 oxide glasses and dense films.", "g_per_cm3": 2.39}, "thermal_conductivity": {"method": "Calculated by the harmonic theory of Allen and Feldman, in r²SCAN+rVV10 without spin, by our plane-wave PAW DFT code. That relaxed the cell's atoms again at its volume, to 0.003 eV/Å, and found its force constants by perturbation theory, at 500 eV and Γ. They were interpolated to 4×4×4 wavevectors, with the long-ranged forces of the Born charges. A mode's diffusivity sums its couplings to the others by the heat flux, and we gave that sum's delta function a Gaussian's standard deviation of 1.4 meV, which is four spacings of the lower half of the modes. The modes have Bose–Einstein statistics, and the structure is frozen at every temperature. Anharmonicity, the long free paths of sound waves, any electrons' heat and a film's interfaces are left out.", "known_error": "It usually reads low, and it failed its check on films. For about 55 bulk oxide glasses at room temperature, it gave a median 0.8 of the measured value, and 0.65 to 1.1 for eight in ten. About a quarter of those were measured as diffusivities, which we multiplied by our own heat capacities. For 19 oxide and nitride films the median was 0.8 too, but that range was 0.5 to 1.6, and it predicted the changes between one laboratory's films no better than assuming none. In–Zn and In–Ga–Zn oxides read 0.45 to 0.75, and no oxide of Hf or Zr could be checked. Other temperatures are nearly unchecked, and the cold values can be much lower still, as Si₃N₄'s was at 100 K.", "cautions": ["Some of these results are doubtful; see the notes after them."], "at_300_k_w_per_m_k": 0.642, "along_x_y_and_z_at_300_k_w_per_m_k": [0.688, 0.602, 0.637], "by_temperature_w_per_m_k": {"100 K": 0.372, "150 K": 0.476, "200 K": 0.548, "250 K": 0.601, "300 K": 0.642, "400 K": 0.7, "500 K": 0.738, "600 K": 0.763}, "notes_on_the_results": {"cautions": ["In this cell, some interpolated modes away from Γ are imaginary, and are left out."]}}, "dielectric_response": {"method": "Perturbation theory in r²SCAN+rVV10 by our DFT code, on a shifted 2×2×2 mesh, with the ions' part from the harmonic modes at Γ. One soft mode can dominate that part in a cell.", "known_error": "These weren't themselves checked against measurements. In 356 oxide cells both constants were a median 2% above those of a method in VASP, whose static constant erred by about 25% against measured oxides. That one was 1.6 to 1.8 times too high for five of nine films with much La or Zr, and only 0.4 to 0.6 of the four highest measured constants, those of Nb₂O₅, SrTa₂O₆, LaLuO₃ and a bismuth borate.", "electronic_dielectric_constant": 2.23, "static_dielectric_constant": 5.86, "mean_born_charges_e": {"K": 1.19, "O": -1.57, "P": 3.33, "Si": 3.19}}, "run_times": ["r²SCAN+rVV10 relaxation, perturbation theory with a field and Allen–Feldman sums in our DFT code (97 atoms): 438 s on 16 vCPUs (AMD EPYC)."]}